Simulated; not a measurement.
{"formula": "BeMoF5", "space_group": "C2/c", "property": "orbital make-up of the electronic states", "method": {"name": "r²SCAN+U (U = 2.7 eV on Mo), with Löwdin's projections of the states", "program": "our DFT code", "known_error": "In our tests on eleven compounds of Cr to Ni, VASP's U, which acts on other orbitals than our DFT code's, gave the d states 1 to 9 points more of the valence edge, in one made the lowest empty state another band's, and moved the d states' centre up by up to 0.4 eV and the anion's p down by up to 0.6 in the five where those were compared, while another choice of orbitals often changes a share by 10 to 60% of itself."}, "notes": ["Our DFT code projects the states on free atoms' orbitals, made orthogonal by Löwdin's method, and our own script averages over energy, so counts and shares are approximate.", "A shell's centre is the mean energy of the middle 80% of its filled states, over all its element's atoms, and its marks are the means around their 10% and 90% points. Its count includes its share of the bonds, so a formally empty shell has one too.", "What a shell has below the lowest energy that is counted, as in the 2s bands of N, O and F, is left out, so its count can be short.", "Energies are from the valence-band top, and states are counted down to −12 eV. A shell may have gaps between its marks, so its centre is a mean and needn't be a level. Weight in a distant band can pull a mark far out, and the centre too.", "The U lowers the filled states of the shell that it acts on and raises the empty ones, so these figures depend on its size.", "The shares of the highest filled and the lowest empty state are means over any states that are degenerate with them. Those within 0.3 eV can differ, since a flatter band nearby can outweigh that state.", "The rest of the states lies in shells that aren't named, such as most elements' outer s, or in no orbital, as between the atoms. Most metals' empty p shells aren't projected on, so their neighbours' counts and shares take in part of that weight.", "The remaining notes are on the crystal's structure and ground state.", "The gap in r²SCAN+U may be too narrow, but a U on Mo or W can also open a gap in a crystal that is really a metal.", "r²SCAN+U can choose the wrong magnetic order, or give one to a crystal that really has none."], "values": {"filled_shells": {"Mo 4d": {"electrons_per_atom": 3.8, "centre_eV": -2.24, "lower_mark_eV": -6.2, "upper_mark_eV": 0.0}, "F 2p": {"electrons_per_atom": 5.6, "centre_eV": -4.44, "lower_mark_eV": -6.3, "upper_mark_eV": -3.1}}, "shares_within_0.3_eV_of_the_valence_band_top_percent": {"Mo 4d": 70, "F 2p": 27, "the rest": 3}, "shares_within_0.3_eV_of_the_conduction_band_bottom_percent": {"Mo 4d": 86, "F 2p": 7, "the rest": 8}, "shares_of_the_highest_filled_state_percent": {"Mo 4d": 68, "F 2p": 30, "the rest": 3}, "shares_of_the_lowest_empty_state_percent": {"Mo 4d": 87, "F 2p": 5, "the rest": 8}}, "structure": {"cell": {"a": 7.752, "b": 7.176, "c": 7.628, "beta": 119.08}, "sites": [["Be", "4e", 0, 0.1466, 0.25], ["Mo", "4c", 0.25, 0.25, 0], ["F", "4e", 0, 0.6569, 0.25], ["F", "8f", 0.1072, 0.2702, 0.1677], ["F", "8f", 0.1514, 0.0209, 0.4224]], "relaxed_in": "r²SCAN+U (U = 2.7 eV on Mo)", "starting_structure": "a calculated one from the Alexandria database"}, "ground_state": {"method": "r²SCAN+U", "program": "our DFT code", "energy_above_hull_meV_per_atom": 14, "magnetic_order": "antiferromagnetic"}, "run_times": {"this_property": ["Our DFT code, r²SCAN+U single point with density of states (14 atoms, 5×5×5 k-mesh, 12×12×12 k-mesh for the density of states, spin-polarised): 2.5 min on 16 vCPUs (Intel Xeon)."]}}